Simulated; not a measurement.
{"formula": "LaAuS2", "space_group": "C2/m", "property": "relaxed structure and formation energy", "method": {"name": "r²SCAN+rVV10", "program": "our DFT code"}, "notes": ["A learned potential took the relaxation's first steps, and DFT finished it. No distortion of lower symmetry was looked for, except any that an order of spins or orbitals brings, so the crystal may be unstable against one.", "The values with spin–orbit coupling rest on a further run, with no atom moved. All the others leave it out. In our tests on six compounds, our DFT code and VASP differed by 0.01 eV per atom on average in the coupling's effect on the formation energy.", "The hull is built from a list of measured and predicted phases of these elements, in the same method. Most of those were relaxed by a learned potential and then loosely by DFT, which in a few left the potential's cell as it was.", "In our tests the cohesive energies of 22 transition metals missed by 0.4 eV per atom on average, and a compound carries its elements' errors in proportion.", "The formation energy is relative to double hcp La, fcc Au and orthorhombic S₈.", "The gap in r²SCAN+rVV10 is typically 20 to 30% too narrow, by our tests."], "structure": {"cell": {"a": 7.478, "b": 4.568, "c": 6.902, "beta": 111.32}, "sites": [["La", "2a", 0, 0, 0], ["Au", "2c", 0, 0, 0.5], ["S", "4i", 0.2761, 0, 0.7888]], "relaxed_in": "r²SCAN+rVV10", "before_relaxation": {"source": "a calculated one from the Alexandria database", "space_group": "C2/m", "cell": {"a": 7.605, "b": 4.603, "c": 7.594, "beta": 115.99}, "sites": [["La", "2a", 0, 0, 0], ["Au", "2c", 0, 0, 0.5], ["S", "4i", 0.2589, 0, 0.808]]}}, "values": {"formation_energy_eV_per_atom": -1.497, "energy_above_hull_meV_per_atom": 141, "cohesive_energy_eV_per_atom": 5.05, "band_gap_eV": 1.64, "gap_is_direct": false, "least_direct_gap_eV": 1.66, "density_g_per_cm3": 6.05, "volume_Å3_per_atom": 27.45, "magnetic_order": "none", "formation_energy_with_spin_orbit_eV_per_atom": -1.486, "band_gap_with_spin_orbit_eV": 1.57, "least_direct_gap_with_spin_orbit_eV": 1.6, "dimensions_of_bonding": 3, "is_polar": false, "nearest_neighbours_Å": {"Au–S": 2.29, "La–S": 2.89}, "neighbours": {"La": "6 S (4 at 2.89 and 2 at 2.93 Å) and 2 Au at 3.45 Å [LaS₆ octahedron, angles 76 to 104°]", "Au": "2 S at 2.29 Å (180° apart) and 2 La at 3.45 Å", "S": "1 Au at 2.29 Å and 3 La (2 at 2.89 and 1 at 2.93 Å)"}, "lowest_mixture_of_other_formulas": [{"formula": "LaS2", "space_group": "Pnma", "share_of_atoms": 0.75, "formation_energy_eV_per_atom": -2.184, "structure_is_from": "the Materials Project"}, {"formula": "Au", "share_of_atoms": 0.25}], "energy_above_that_mixture_meV_per_atom": 141}, "notes_on_the_results": {"notes": ["Through its 6 S, La shares edges with 6 La. That count leaves out Au.", "Another structure of this formula, one from Alexandria in space group Pnnm, lies 83 meV per atom below the crystal. That structure has a formation energy of −1.580 eV per atom and 25.1 Å³ per atom, and is listed with 8 atoms in its primitive cell. On its own mesh of k-points, that structure's gap is 2.0 eV in r²SCAN+rVV10.", "No moments survive from a start with parallel spins.", "The band gap is indirect, from a point near k = (0.83, 0, 0.09) to the zone-boundary point k = (1, 0, 0). At their nearest, the two edges' k-points lie 0.15 Å⁻¹ apart. The least direct gap lies at the zone-boundary point k = (1, 0, 0). Here k is in the reciprocal axes of the conventional cell."], "on_the_method": {"known_error": "On compounds with a large volume per atom in our tests, it missed measured formation enthalpies by 0.06 eV per atom and volumes by 1.7% on average. Its competing phases and elements may have used any of our builds. Put on one zero, their energies agreed within 0.13 meV per atom in nine of ten, but about one magnetic run in fifty ended in another state."}}, "run_times": {"relaxation_and_ground_state": ["The learned potential PET-MAD, first guess at the structure, which DFT may not use (4 atoms): 13 s on 4 vCPUs (AMD EPYC).", "Our DFT code, r²SCAN+rVV10 single point, 3 runs (4 atoms): from 5 s (63 k-points) to 12 s (405 k-points) on 4 vCPUs (Intel Xeon), summing to 26 s.", "Our DFT code, r²SCAN+rVV10 relaxation (4 atoms, 75 k-points, 6 steps): 12 s on 4 vCPUs (Intel Xeon).", "Our DFT code, r²SCAN+rVV10 single point with band energies, 3 runs (4 atoms, 84 k-points): from 6 s (bands at 22 k-points) to 12 s (bands at 162 k-points) on 4 vCPUs (Intel Xeon), summing to 26 s.", "Our DFT code, r²SCAN+rVV10+SOC single point with band energies (4 atoms, 63 k-points, bands at 11 k-points): 9 s on 4 vCPUs (Intel Xeon).", "Together these used 5.7 vCPU-minutes."]}}